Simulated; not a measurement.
{"formula": "Pd5P2", "space_group": "C2/c", "property": "orbital make-up of the electronic states", "method": {"name": "r²SCAN, with Löwdin's projections of the states", "program": "our DFT code", "known_error": "In our tests on 61 crystals, our DFT code and VASP agreed within 0.05 eV on a centre and 1 point on a share nine times in ten, but another choice of orbitals often changes a share by 10 to 60% of itself, and typically moves a centre by 0.1 eV, or by 0.3 for an early metal's d and 0.7 for a metal's p."}, "notes": ["Our DFT code projects the states on free atoms' orbitals, made orthogonal by Löwdin's method, and our own script averages over energy, so counts and shares are approximate.", "A shell's centre is the mean energy of the middle 80% of its filled states, over all its element's atoms, and its marks are the means around their 10% and 90% points. Its count includes its share of the bonds, so a formally empty shell has one too.", "Energies are from the Fermi level, and states are counted down to −12 eV, or −17 for P 3p. A shell may have gaps between its marks, so its centre is a mean and needn't be a level. Weight in a distant band can pull a mark far out, and the centre too.", "Densities of states are of both spins, and are converged to about 5%, except beside narrow peaks and in dips. Those at the Fermi level are averaged over about 0.1 eV, so beside a steep edge they take in its tail.", "The rest of the states lies in shells that aren't named, such as most elements' outer s, or in no orbital, as between the atoms. Most metals' empty p shells aren't projected on, so their neighbours' counts and shares take in part of that weight."], "caution": "The crystal's structure or ground state is in some doubt; see the notes after the results.", "structure": {"cell": {"a": 13.217, "b": 5.67, "c": 5.654, "beta": 100.26}, "sites": [["Pd", "4e", 0, 0.0499, 0.25], ["Pd", "8f", 0.0927, 0.4052, 0.9358], ["Pd", "8f", 0.2155, 0.0976, 0.3007], ["P", "8f", 0.1177, 0.2158, 0.5867]], "relaxed_in": "r²SCAN", "starting_structure": "a calculated one from the Alexandria database"}, "values": {"filled_shells": {"Pd 4d": {"electrons_per_atom": 9.2, "centre_eV": -3.51, "lower_mark_eV": -5.9, "upper_mark_eV": -1.7}, "P 3p": {"electrons_per_atom": 3.5, "centre_eV": -5.5, "lower_mark_eV": -7.4, "upper_mark_eV": -1.0}}, "states_at_the_fermi_level_per_eV_per_atom": 0.28, "mean_states_per_eV_per_atom_in_ranges_from_the_fermi_level": {"−1.5 to 0 eV": 0.41, "−0.3 to 0 eV": 0.31, "0 to 0.3 eV": 0.32, "0 to 1.5 eV": 0.39}, "shares_at_the_fermi_level_percent": {"Pd 4d": 49, "P 3p": 33, "the rest": 18}, "states_at_the_fermi_level_per_eV_per_atom_of_its_element": {"Pd 4d": 0.19, "P 3p": 0.32}}, "ground_state": {"method": "r²SCAN", "program": "our DFT code", "energy_above_hull_meV_per_atom": 16, "magnetic_order": "none"}, "notes_on_the_results": {"notes": ["Within 1.5 eV of the Fermi level the density of states, per eV and atom and averaged over about 0.1 eV, is highest (0.64) at the lower end of that range. Within 1.5 eV of the Fermi level it is lowest (0.27) at +0.05 eV.", "The remaining notes are on the crystal's structure and ground state.", "Learned potentials relaxed some other structures of this formula and put them higher, and DFT didn't calculate them, so one may still be lower."]}, "run_times": {"this_property": ["Our DFT code, r²SCAN single point with density of states (14 atoms, 7×7×7 k-mesh, 2,028-point k-mesh for the density of states): 63 s on 16 vCPUs (AMD EPYC)."]}}